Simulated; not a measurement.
{"material": "amorphous Zr₀.₇La₀.₃O₁.₈₅ on InAlAs₂", "family": "amorphous insulators on silicon, germanium and other cubic channels", "design": {"channel": "InAlAs2", "host": "Zr", "guest": "La", "share": 0.3, "nitrogen": 0}, "what": "one periodic stack of amorphous Zr₀.₇La₀.₃O₁.₈₅ and InAlAs₂(001), with two interfaces", "formula": "Al24In24La14Zr33As40O99", "method": "A stack is periodic, with two abrupt interfaces on InAlAs₂(001), and has no native oxide, interlayer, hydrogen or fixed charge. Both of the channel's faces end in Al and In. The insulator has just enough extra anions to take the electrons of the faces' cut bonds. The channel is an unstrained, ordered cell of eight atoms, and not a random alloy. The insulator was melted and quenched between the faces by the learned potential PET-MAD, with every mass set to 25 u, under restraints that keep the channel whole, its back bonds free of anions, the anions apart and the film unpolarised. Then r²SCAN relaxed it for up to about eight steps at one k-point, with the channel's inner planes held, and lined up the two sides by the potentials at their atoms. The insulator's edges are medians over 6 cells of the glass alone, which PET-MAD quenched and r²SCAN relaxed. They are from PBE0 with 1/ε∞ of exact exchange, in one snapshot of PET-MAD's zero-point and 300 K vibrations. The channel's edges are HSE06's at r²SCAN's lattice, with the valence edge raised as spin–orbit coupling raises r²SCAN's. The code is our DFT code, but for the channel's lattice and spin–orbit shift and the glass's ε∞, which are VASP's.", "check_against_measurements": {"summary": "This method failed its check, against internal photoemission from one group on 12 channels and photoemission from seven groups on silicon. Between channels, a change in the insulator's conduction edge over the channel's valence edge was 0.68 eV off (root mean square), where 0.5 was allowed and predicting no change gives 0.70. A change of insulator was 0.69 eV off for electrons, against 0.64, and 0.87 for holes, against 0.92. Without silica, both were about twice as far off as predicting no change. Against internal photoemission, the conduction edges of insulators other than silica lay 0.5 eV too low on silicon, on average, and 0.5 eV too high on germanium. Barriers for holes were 0.7 eV too high on average, and Al₂O₃'s and HfO₂'s on silicon 0.9 to 2.3 eV too high. Nine of the alloy channels weren't compared, SiGe among them. The channel's gap, which the barrier for electrons subtracts, is unchecked, as are the density, the permittivity and the bonds.", "properties": {}}, "caveats": ["The potential feels no long-range field, and it sets where the ions near the interface end up, and so the interface's dipole. Melting eight pairs again in r²SCAN moved their mean barriers by up to 0.7 eV, and the standard errors leave that out.", "A stack has a gap if r²SCAN gives it over 0.3 eV at its one k-point. The others are averaged in, and the mean is unsound if they are the majority.", "By our own rule, a cell is partly crystallised if its cations' strongest Bragg peak is over half a perfect crystal's. Glassy ones have 0.15 to 0.4 of it, and some lie between.", "The hybrid's gaps of these glasses can miss those of real films by about 2 eV either way. Silica's is 9.9 eV against a measured 8.9 (Afanas'ev and Stesmans, 2000)."], "this_stack": {"electron_barrier_ev": 1.626, "hole_barrier_ev": 2.741, "r2scan_gap_at_one_k_point_ev": 2.034}, "mean_of_all_stacks": {"electron_barrier_ev": 1.54, "hole_barrier_ev": 2.827, "percent_with_a_gap": 100.0}, "partly_crystallised": false, "strongest_bragg_peak_of_the_cations": 0.21, "mean_atom_of_the_channel_faces": {"bonds_to_insulator_anions": 2.062, "bonds_to_insulator_cations": 0.0, "bonds_along_the_face": 0.0, "share_with_under_four_bonds": 0.0}, "largest_force_left_ev_angstrom": 0.114, "quench_ps": 13.8, "structure_from_learned_potential": {"lattice_angstrom": [[11.771, 0.0, 0.0], [0.0, 11.771, 0.0], [0.0, 0.0, 32.194]], "sites_fractional": [["Al", 0.0381, 0.0327, 0.4658], ["In", 0.24, 0.2432, 0.4443], ["Al", 0.0165, 0.4978, 0.458], ["In", 0.2141, 0.7195, 0.4579], ["Al", 0.4576, 0.0204, 0.4864], ["In", 0.8027, 0.2871, 0.4555], ["Al", 0.5216, 0.5286, 0.4518], ["In", 0.7525, 0.7361, 0.451], ["As", 0.1152, 0.3825, 0.4055], ["As", 0.3982, 0.1141, 0.4164], ["As", 0.1106, 0.8797, 0.4157], ["As", 0.3825, 0.6381, 0.4104], ["As", 0.6221, 0.3716, 0.4154], ["As", 0.9012, 0.125, 0.4139], ["As", 0.6147, 0.8874, 0.4193], ["As", 0.9003, 0.6209, 0.4108], ["Al", 0.0006, 0.2499, 0.3641], ["In", 0.2529, 0.9972, 0.3681], ["Al", 0.0031, 0.7556, 0.366], ["In", 0.2576, 0.508, 0.3637], ["Al", 0.5052, 0.2465, 0.3682], ["In", 0.7506, 0.9992, 0.3689], ["Al", 0.508, 0.7623, 0.3679], ["In", 0.7514, 0.5014, 0.3662], ["As", 0.1142, 0.125, 0.3199], ["As", 0.3858, 0.375, 0.3199], ["As", 0.1142, 0.625, 0.3199], ["As", 0.3858, 0.875, 0.3199], ["As", 0.6142, 0.125, 0.3199], ["As", 0.8858, 0.375, 0.3199], ["As", 0.6142, 0.625, 0.3199], ["As", 0.8858, 0.875, 0.3199], ["Al", 0.0, 0.0, 0.2742], ["In", 0.25, 0.25, 0.2742], ["Al", 0.0, 0.5, 0.2742], ["In", 0.25, 0.75, 0.2742], ["Al", 0.5, 0.0, 0.2742], ["In", 0.75, 0.25, 0.2742], ["Al", 0.5, 0.5, 0.2742], ["In", 0.75, 0.75, 0.2742], ["As", 0.1142, 0.375, 0.2285], ["As", 0.3858, 0.125, 0.2285], ["As", 0.1142, 0.875, 0.2285], ["As", 0.3858, 0.625, 0.2285], ["As", 0.6142, 0.375, 0.2285], ["As", 0.8858, 0.125, 0.2285], ["As", 0.6142, 0.875, 0.2285], ["As", 0.8858, 0.625, 0.2285], ["Al", 0.0, 0.25, 0.1828], ["In", 0.25, 0.0, 0.1828], ["Al", 0.0, 0.75, 0.1828], ["In", 0.25, 0.5, 0.1828], ["Al", 0.5, 0.25, 0.1828], ["In", 0.75, 0.0, 0.1828], ["Al", 0.5, 0.75, 0.1828], ["In", 0.75, 0.5, 0.1828], ["As", 0.1142, 0.125, 0.1371], ["As", 0.3858, 0.375, 0.1371], ["As", 0.1142, 0.625, 0.1371], ["As", 0.3858, 0.875, 0.1371], ["As", 0.6142, 0.125, 0.1371], ["As", 0.8858, 0.375, 0.1371], ["As", 0.6142, 0.625, 0.1371], ["As", 0.8858, 0.875, 0.1371], ["Al", 0.001, 0.0002, 0.0896], ["In", 0.2538, 0.2459, 0.0905], ["Al", 0.001, 0.497, 0.093], ["In", 0.2423, 0.7601, 0.0909], ["Al", 0.5027, 0.9967, 0.0911], ["In", 0.7484, 0.2516, 0.0911], ["Al", 0.5051, 0.4961, 0.092], ["In", 0.751, 0.7499, 0.0894], ["As", 0.1095, 0.3685, 0.0459], ["As", 0.3926, 0.1227, 0.0457], ["As", 0.1148, 0.8848, 0.039], ["As", 0.3873, 0.627, 0.0499], ["As", 0.6183, 0.3792, 0.044], ["As", 0.88, 0.1218, 0.0445], ["As", 0.6116, 0.8715, 0.0425], ["As", 0.8945, 0.6212, 0.047], ["Al", 0.9726, 0.2607, 0.9992], ["In", 0.2827, 0.987, 0.9958], ["Al", 0.0171, 0.7299, 0.9985], ["In", 0.2278, 0.5265, 0.0111], ["Al", 0.5228, 0.2329, 0.9995], ["In", 0.7235, 0.023, 0.9982], ["Al", 0.4749, 0.7553, 0.9995], ["In", 0.7754, 0.4842, 0.0], ["O", 0.2742, 0.2829, 0.8855], ["O", 0.7642, 0.0783, 0.6661], ["O", 0.122, 0.4103, 0.726], ["O", 0.7654, 0.7373, 0.5185], ["O", 0.9665, 0.9721, 0.5076], ["O", 0.7757, 0.4336, 0.5533], ["Zr", 0.7188, 0.7707, 0.7207], ["La", 0.7621, 0.7993, 0.6171], ["Zr", 0.6144, 0.0796, 0.7139], ["O", 0.0457, 0.6235, 0.7958], ["O", 0.6779, 0.782, 0.8995], ["O", 0.1981, 0.6193, 0.7287], ["O", 0.4566, 0.4974, 0.5928], ["Zr", 0.917, 0.0074, 0.679], ["O", 0.9143, 0.7559, 0.9617], ["O", 0.9941, 0.19, 0.6868], ["O", 0.5175, 0.3012, 0.8288], ["Zr", 0.2183, 0.6596, 0.9158], ["O", 0.6183, 0.1446, 0.9775], ["La", 0.0471, 0.4035, 0.9234], ["O", 0.4915, 0.0761, 0.8729], ["O", 0.1444, 0.5465, 0.879], ["La", 0.0233, 0.7724, 0.7399], ["O", 0.172, 0.9212, 0.6949], ["O", 0.4865, 0.4161, 0.7532], ["Zr", 0.0035, 0.6439, 0.8548], ["O", 0.0369, 0.3858, 0.7973], ["O", 0.2597, 0.4905, 0.9463], ["Zr", 0.8792, 0.527, 0.6668], ["O", 0.1659, 0.6096, 0.6184], ["Zr", 0.0642, 0.26, 0.633], ["O", 0.5907, 0.7109, 0.7555], ["O", 0.2861, 0.9349, 0.8597], ["O", 0.4411, 0.3068, 0.964], ["O", 0.7211, 0.9664, 0.7389], ["O", 0.8683, 0.8432, 0.6794], ["La", 0.2269, 0.0261, 0.7536], ["O", 0.2027, 0.1418, 0.6348], ["La", 0.3918, 0.6896, 0.7239], ["O", 0.1403, 0.1035, 0.8634], ["O", 0.5794, 0.09, 0.5056], ["O", 0.3708, 0.0785, 0.5282], ["Zr", 0.0159, 0.906, 0.5648], ["O", 0.9259, 0.4009, 0.4825], ["Zr", 0.3406, 0.6195, 0.614], ["O", 0.5557, 0.1445, 0.7713], ["Zr", 0.6225, 0.4426, 0.5869], ["O", 0.8348, 0.2144, 0.5156], ["O", 0.3929, 0.7524, 0.5738], ["O", 0.1023, 0.1833, 0.7722], ["O", 0.6389, 0.2406, 0.6925], ["Zr", 0.1692, 0.5097, 0.7768], ["O", 0.1967, 0.7744, 0.5201], ["O", 0.442, 0.5181, 0.4969], ["O", 0.1425, 0.1292, 0.4826], ["O", 0.8549, 0.6179, 0.6138], ["O", 0.8559, 0.4047, 0.7204], ["Zr", 0.0966, 0.9343, 0.8557], ["O", 0.0049, 0.42, 0.6483], ["O", 0.7833, 0.9883, 0.9378], ["La", 0.5512, 0.7244, 0.5274], ["La", 0.3625, 0.2538, 0.6542], ["O", 0.7268, 0.5293, 0.9412], ["O", 0.8362, 0.7733, 0.7667], ["La", 0.8527, 0.3699, 0.8328], ["O", 0.1318, 0.6557, 0.9752], ["O", 0.6716, 0.1277, 0.5813], ["La", 0.4807, 0.5097, 0.8211], ["O", 0.2673, 0.544, 0.5556], ["O", 0.2724, 0.3804, 0.8004], ["Zr", 0.5183, 0.1859, 0.5572], ["Zr", 0.2205, 0.1738, 0.5429], ["O", 0.9555, 0.0126, 0.8291], ["Zr", 0.61, 0.1483, 0.8367], ["La", 0.7648, 0.0287, 0.5264], ["Zr", 0.8457, 0.84, 0.9171], ["O", 0.8594, 0.2106, 0.7745], ["O", 0.5306, 0.6955, 0.955], ["O", 0.3493, 0.1884, 0.7245], ["La", 0.4725, 0.8772, 0.909], ["O", 0.1626, 0.8336, 0.5963], ["O", 0.7432, 0.611, 0.6952], ["Zr", 0.1914, 0.966, 0.6364], ["O", 0.0298, 0.2122, 0.9527], ["La", 0.6879, 0.7848, 0.8231], ["Zr", 0.3308, 0.7984, 0.8207], ["Zr", 0.6187, 0.6119, 0.9107], ["Zr", 0.1151, 0.6316, 0.5533], ["O", 0.7185, 0.4129, 0.6406], ["Zr", 0.92, 0.3347, 0.5475], ["O", 0.0202, 0.9966, 0.6274], ["O", 0.0799, 0.263, 0.5667], ["O", 0.3531, 0.8559, 0.763], ["O", 0.3528, 0.9665, 0.6075], ["O", 0.3144, 0.0448, 0.9356], ["Zr", 0.9888, 0.295, 0.7389], ["O", 0.423, 0.8795, 0.5011], ["O", 0.3206, 0.6282, 0.7992], ["O", 0.974, 0.7362, 0.5574], ["O", 0.8534, 0.9387, 0.58], ["O", 0.0032, 0.2859, 0.8677], ["O", 0.376, 0.8448, 0.976], ["Zr", 0.8351, 0.6039, 0.5527], ["O", 0.2041, 0.3577, 0.6467], ["O", 0.8807, 0.2578, 0.6057], ["La", 0.9153, 0.1209, 0.902], ["O", 0.1157, 0.7633, 0.8819], ["O", 0.1647, 0.0132, 0.5563], ["Zr", 0.149, 0.2575, 0.8251], ["O", 0.7121, 0.0099, 0.8227], ["O", 0.6241, 0.6224, 0.4675], ["O", 0.0034, 0.617, 0.6902], ["O", 0.2741, 0.3101, 0.5041], ["O", 0.6445, 0.5929, 0.8458], ["O", 0.1072, 0.5891, 0.4853], ["O", 0.355, 0.2556, 0.5763], ["O", 0.3512, 0.7207, 0.8896], ["O", 0.9214, 0.5082, 0.8764], ["Zr", 0.1535, 0.5164, 0.6742], ["O", 0.3957, 0.7534, 0.6551], ["Zr", 0.3164, 0.1047, 0.8792], ["Zr", 0.413, 0.2627, 0.7759], ["O", 0.626, 0.8219, 0.6688], ["O", 0.9892, 0.5082, 0.5519], ["Zr", 0.7232, 0.221, 0.6321], ["O", 0.4919, 0.8187, 0.8378], ["O", 0.481, 0.4957, 0.895], ["O", 0.9867, 0.9408, 0.9056], ["O", 0.8824, 0.7628, 0.8601], ["O", 0.6583, 0.6104, 0.5755], ["O", 0.5031, 0.0238, 0.6729], ["Zr", 0.492, 0.883, 0.6332], ["La", 0.655, 0.427, 0.7132], ["O", 0.1408, 0.8682, 0.7989], ["O", 0.5966, 0.8695, 0.5841], ["O", 0.545, 0.3421, 0.5371], ["O", 0.9041, 0.3788, 0.9774], ["Zr", 0.3726, 0.387, 0.9198], ["O", 0.3339, 0.5386, 0.67], ["O", 0.7513, 0.2234, 0.8612], ["Zr", 0.3036, 0.8894, 0.5501], ["Zr", 0.8497, 0.0406, 0.7837], ["Zr", 0.3718, 0.4197, 0.5384], ["O", 0.5582, 0.2794, 0.6144], ["O", 0.3075, 0.1584, 0.8118], ["O", 0.9644, 0.9864, 0.7383]]}, "structure_after_r2scan": {"lattice_angstrom": [[11.771, 0.0, 0.0], [0.0, 11.771, 0.0], [0.0, 0.0, 32.194]], "sites_fractional": [["Al", 0.0296, 0.0329, 0.4647], ["In", 0.2336, 0.2432, 0.4438], ["Al", 0.0104, 0.4951, 0.457], ["In", 0.2109, 0.7174, 0.4571], ["Al", 0.4474, 0.0208, 0.4852], ["In", 0.795, 0.2846, 0.4542], ["Al", 0.5165, 0.5278, 0.4518], ["In", 0.7468, 0.7352, 0.4508], ["As", 0.1114, 0.3822, 0.4046], ["As", 0.3928, 0.1163, 0.4158], ["As", 0.1075, 0.8787, 0.4154], ["As", 0.3795, 0.6382, 0.4102], ["As", 0.6163, 0.3701, 0.4153], ["As", 0.897, 0.1258, 0.4124], ["As", 0.6118, 0.8867, 0.4182], ["As", 0.8964, 0.6221, 0.4107], ["Al", 0.9992, 0.2491, 0.3635], ["In", 0.2506, 0.9961, 0.368], ["Al", 0.0016, 0.7549, 0.3657], ["In", 0.2563, 0.5065, 0.3636], ["Al", 0.502, 0.2457, 0.3676], ["In", 0.7492, 0.9979, 0.3684], ["Al", 0.5067, 0.7609, 0.3675], ["In", 0.749, 0.4995, 0.3666], ["As", 0.1142, 0.125, 0.3199], ["As", 0.3858, 0.375, 0.3199], ["As", 0.1142, 0.625, 0.3199], ["As", 0.3858, 0.875, 0.3199], ["As", 0.6142, 0.125, 0.3199], ["As", 0.8858, 0.375, 0.3199], ["As", 0.6142, 0.625, 0.3199], ["As", 0.8858, 0.875, 0.3199], ["Al", 0.0, 0.0, 0.2742], ["In", 0.25, 0.25, 0.2742], ["Al", 0.0, 0.5, 0.2742], ["In", 0.25, 0.75, 0.2742], ["Al", 0.5, 0.0, 0.2742], ["In", 0.75, 0.25, 0.2742], ["Al", 0.5, 0.5, 0.2742], ["In", 0.75, 0.75, 0.2742], ["As", 0.1142, 0.375, 0.2285], ["As", 0.3858, 0.125, 0.2285], ["As", 0.1142, 0.875, 0.2285], ["As", 0.3858, 0.625, 0.2285], ["As", 0.6142, 0.375, 0.2285], ["As", 0.8858, 0.125, 0.2285], ["As", 0.6142, 0.875, 0.2285], ["As", 0.8858, 0.625, 0.2285], ["Al", 0.0, 0.25, 0.1828], ["In", 0.25, 0.0, 0.1828], ["Al", 0.0, 0.75, 0.1828], ["In", 0.25, 0.5, 0.1828], ["Al", 0.5, 0.25, 0.1828], ["In", 0.75, 0.0, 0.1828], ["Al", 0.5, 0.75, 0.1828], ["In", 0.75, 0.5, 0.1828], ["As", 0.1142, 0.125, 0.1371], ["As", 0.3858, 0.375, 0.1371], ["As", 0.1142, 0.625, 0.1371], ["As", 0.3858, 0.875, 0.1371], ["As", 0.6142, 0.125, 0.1371], ["As", 0.8858, 0.375, 0.1371], ["As", 0.6142, 0.625, 0.1371], ["As", 0.8858, 0.875, 0.1371], ["Al", 0.9985, 0.0014, 0.0893], ["In", 0.2517, 0.2479, 0.0907], ["Al", 0.0003, 0.4962, 0.0923], ["In", 0.2407, 0.7605, 0.0904], ["Al", 0.5014, 0.9962, 0.0907], ["In", 0.746, 0.2532, 0.0908], ["Al", 0.5012, 0.4984, 0.0917], ["In", 0.7498, 0.7512, 0.09], ["As", 0.1039, 0.3635, 0.0449], ["As", 0.3885, 0.1223, 0.0463], ["As", 0.1103, 0.8842, 0.0387], ["As", 0.3779, 0.6227, 0.0485], ["As", 0.6129, 0.3803, 0.0441], ["As", 0.8735, 0.1196, 0.0441], ["As", 0.6073, 0.8671, 0.0422], ["As", 0.8911, 0.6222, 0.0476], ["Al", 0.9609, 0.2599, 0.9982], ["In", 0.2765, 0.9899, 0.9956], ["Al", 0.0085, 0.731, 0.998], ["In", 0.2172, 0.5231, 0.0085], ["Al", 0.5145, 0.2347, 0.0001], ["In", 0.7135, 0.0231, 0.9978], ["Al", 0.4664, 0.753, 0.9995], ["In", 0.7685, 0.4887, 0.0008], ["O", 0.2593, 0.2744, 0.8841], ["O", 0.7545, 0.082, 0.6651], ["O", 0.1103, 0.4079, 0.7243], ["O", 0.7553, 0.7399, 0.5179], ["O", 0.9556, 0.9724, 0.5062], ["O", 0.7638, 0.4351, 0.5515], ["Zr", 0.7039, 0.7736, 0.7192], ["La", 0.7486, 0.7967, 0.6161], ["Zr", 0.6004, 0.0808, 0.7109], ["O", 0.0265, 0.619, 0.7928], ["O", 0.6577, 0.777, 0.8991], ["O", 0.1854, 0.617, 0.7272], ["O", 0.4469, 0.5025, 0.5917], ["Zr", 0.9069, 0.0079, 0.6766], ["O", 0.9016, 0.7549, 0.9624], ["O", 0.9838, 0.1878, 0.6842], ["O", 0.499, 0.292, 0.8279], ["Zr", 0.197, 0.6504, 0.9134], ["O", 0.6129, 0.1497, 0.9778], ["La", 0.0249, 0.3966, 0.9196], ["O", 0.4743, 0.065, 0.8707], ["O", 0.1228, 0.5386, 0.8754], ["La", 0.0084, 0.7707, 0.7381], ["O", 0.1577, 0.9231, 0.6927], ["O", 0.4761, 0.413, 0.7534], ["Zr", 0.9826, 0.6361, 0.8517], ["O", 0.0237, 0.3811, 0.7952], ["O", 0.2384, 0.4814, 0.9437], ["Zr", 0.8669, 0.5278, 0.6655], ["O", 0.1531, 0.6085, 0.6166], ["Zr", 0.0537, 0.2617, 0.6309], ["O", 0.5765, 0.7118, 0.7534], ["O", 0.2663, 0.9257, 0.8594], ["O", 0.4222, 0.3048, 0.9667], ["O", 0.7042, 0.9651, 0.7358], ["O", 0.8538, 0.8442, 0.6778], ["La", 0.2116, 0.0242, 0.7522], ["O", 0.19, 0.1424, 0.6316], ["La", 0.3777, 0.6909, 0.722], ["O", 0.1241, 0.0962, 0.8603], ["O", 0.5684, 0.0893, 0.5051], ["O", 0.3583, 0.0791, 0.5258], ["Zr", 0.0058, 0.9041, 0.5627], ["O", 0.9183, 0.3976, 0.4806], ["Zr", 0.3269, 0.6239, 0.6127], ["O", 0.541, 0.14, 0.769], ["Zr", 0.6111, 0.4443, 0.5856], ["O", 0.8234, 0.2132, 0.5141], ["O", 0.386, 0.7593, 0.574], ["O", 0.088, 0.1804, 0.7698], ["O", 0.6247, 0.243, 0.6907], ["Zr", 0.1546, 0.5072, 0.7754], ["O", 0.1885, 0.7734, 0.5186], ["O", 0.4369, 0.5219, 0.4971], ["O", 0.1327, 0.1312, 0.4814], ["O", 0.847, 0.6175, 0.6124], ["O", 0.8427, 0.4045, 0.7211], ["Zr", 0.0773, 0.9276, 0.8538], ["O", 0.9918, 0.4184, 0.6486], ["O", 0.7655, 0.9821, 0.9371], ["La", 0.5411, 0.7236, 0.5264], ["La", 0.3529, 0.2499, 0.6527], ["O", 0.7149, 0.533, 0.9422], ["O", 0.8189, 0.779, 0.7661], ["La", 0.8356, 0.3594, 0.8276], ["O", 0.1215, 0.6553, 0.9741], ["O", 0.6602, 0.1298, 0.5805], ["La", 0.461, 0.5028, 0.8215], ["O", 0.2596, 0.5481, 0.554], ["O", 0.2583, 0.3752, 0.7985], ["Zr", 0.5071, 0.1868, 0.5561], ["Zr", 0.2087, 0.1745, 0.5415], ["O", 0.9372, 0.0064, 0.8273], ["Zr", 0.5915, 0.138, 0.834], ["La", 0.7529, 0.0267, 0.5266], ["Zr", 0.8281, 0.8328, 0.917], ["O", 0.8465, 0.202, 0.7712], ["O", 0.5126, 0.6887, 0.9543], ["O", 0.3371, 0.1853, 0.7223], ["La", 0.4564, 0.8694, 0.9076], ["O", 0.1543, 0.8347, 0.5941], ["O", 0.7322, 0.6134, 0.6938], ["Zr", 0.1804, 0.9666, 0.6344], ["O", 0.0046, 0.2087, 0.9501], ["La", 0.6692, 0.7787, 0.8221], ["Zr", 0.31, 0.7913, 0.8196], ["Zr", 0.6018, 0.6048, 0.9105], ["Zr", 0.1043, 0.6289, 0.5507], ["O", 0.7066, 0.4145, 0.6393], ["Zr", 0.908, 0.3345, 0.5457], ["O", 0.0095, 0.9939, 0.6251], ["O", 0.0687, 0.2645, 0.5649], ["O", 0.3342, 0.8512, 0.7624], ["O", 0.3417, 0.9724, 0.6047], ["O", 0.2993, 0.0427, 0.9343], ["Zr", 0.9768, 0.2928, 0.7362], ["O", 0.4132, 0.8795, 0.4993], ["O", 0.3019, 0.6212, 0.7987], ["O", 0.9653, 0.7351, 0.5547], ["O", 0.8431, 0.9345, 0.5789], ["O", 0.9858, 0.2766, 0.8643], ["O", 0.3752, 0.8517, 0.9776], ["Zr", 0.8246, 0.6049, 0.5515], ["O", 0.1936, 0.3585, 0.645], ["O", 0.8694, 0.2589, 0.604], ["La", 0.894, 0.1138, 0.8988], ["O", 0.0947, 0.7549, 0.8799], ["O", 0.1532, 0.0132, 0.5539], ["Zr", 0.1343, 0.2526, 0.8229], ["O", 0.6937, 0.9994, 0.8202], ["O", 0.6203, 0.6203, 0.467], ["O", 0.9915, 0.6174, 0.6885], ["O", 0.265, 0.313, 0.503], ["O", 0.625, 0.5861, 0.8453], ["O", 0.1026, 0.5862, 0.4839], ["O", 0.3442, 0.2565, 0.5747], ["O", 0.3312, 0.7124, 0.8889], ["O", 0.8992, 0.5, 0.8727], ["Zr", 0.1417, 0.516, 0.6727], ["O", 0.3758, 0.7606, 0.6543], ["Zr", 0.2989, 0.0962, 0.8771], ["Zr", 0.3982, 0.2592, 0.7745], ["O", 0.6086, 0.8222, 0.6671], ["O", 0.9775, 0.5075, 0.5494], ["Zr", 0.7118, 0.2236, 0.6309], ["O", 0.4714, 0.8091, 0.8363], ["O", 0.4656, 0.4858, 0.8961], ["O", 0.9671, 0.9334, 0.9037], ["O", 0.8621, 0.7545, 0.8598], ["O", 0.6498, 0.6129, 0.575], ["O", 0.4907, 0.0291, 0.6685], ["Zr", 0.4781, 0.8839, 0.63], ["La", 0.6432, 0.4284, 0.7129], ["O", 0.1229, 0.8606, 0.7975], ["O", 0.5878, 0.8718, 0.5819], ["O", 0.5344, 0.3429, 0.536], ["O", 0.8965, 0.3832, 0.9788], ["Zr", 0.3561, 0.3765, 0.92], ["O", 0.3222, 0.5426, 0.668], ["O", 0.7338, 0.2136, 0.8576], ["Zr", 0.2925, 0.8918, 0.548], ["Zr", 0.8331, 0.0321, 0.7811], ["Zr", 0.3624, 0.4219, 0.5375], ["O", 0.5454, 0.2815, 0.6131], ["O", 0.2925, 0.1518, 0.8094], ["O", 0.9516, 0.9834, 0.7362]]}, "definitions": "The barrier for holes is the channel's valence edge less the insulator's, and that for electrons is the insulator's conduction edge less the channel's. By our own rule, the glass's valence edge passes over one filled level for every 20 anions, which in oxides usually puts it 0.2 to 0.7 eV under the highest, and with nitrogen can put it further. Its conduction edge passes over up to as many empty levels that are spread over fewer than ten atoms.", "run_times": ["r²SCAN and HSE06 on the channel's crystal in our DFT code (8 atoms): 322 s on 16 vCPUs (Intel Xeon).", "melt, quench and vibrations of the glass with PET-MAD, 6 runs (97 atoms): 1,274 to 2,112 s each on 4 vCPUs (AMD EPYC, Intel Xeon).", "r²SCAN relaxation of the glass in our DFT code, 6 runs (97 atoms): 145 to 419 s each on 16 vCPUs (AMD EPYC).", "levels of the glass in our DFT code, once with HSE06 and twice with dielectric-dependent PBE0, 6 runs (97 atoms): 240 to 477 s each on 16 vCPUs (AMD EPYC, Intel Xeon).", "melt and quench of the insulator on the channel with PET-MAD, 10 runs (234 atoms): 536 to 1,420 s each on 16 vCPUs (AMD EPYC, Intel Xeon).", "r²SCAN relaxation of the stack in our DFT code, 10 runs (234 atoms): 281 to 722 s each on 16 vCPUs (AMD EPYC, Intel Xeon)."]}